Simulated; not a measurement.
{"formula": "V2O5", "space_group": "Pmmn", "property": "point defect", "of": {"defect": "Cl on O's site", "site": ["O", "4e", 0.25, 0.1032, 0.4852]}, "method": {"name": "HSE06 supercell at one k-point, with the atoms held where r²SCAN+rVV10 left them after a search in PBEsol, and corrected for its size", "program": "VASP 6.6.1, with our DFT code for the band gap and the permittivities, and pydefect 0.10.1 for the correction", "known_error": "Twenty donors' levels were 0.13 eV from measured ones on average, but the eight deeper than 0.1 eV were 0.3 off and the worst 1.2."}, "notes": ["Charges from +1 to −1 were calculated, in a supercell of 112 atoms whose images lie 11.0 Å apart. There, at one mean-value k-point, away from Γ, VASP relaxed nine defect structures with PBEsol, and then, with r²SCAN+rVV10, the best at each charge that the defect held. A relaxation stops, often at its first step in the second functional, once it is predicted to gain under 4 meV more in the first or 8 meV in the second, and that gain is counted. One that runs out of steps may have up to 50 meV left. The size correction (after Kumagai and Oba) uses a static permittivity of 5 to 27 by axis. Of three sites it is on the one that is lowest at a charge of +1, by 0.76 and 1.16 eV in PBEsol. Its other charges were started only there, and on another site its levels may differ.", "Only the nearest neighbours are listed, so longer bonds may be left out.", "In such a compound of V, HSE06's gap may be too wide as well as too narrow, and the levels' depths err with it.", "The remaining notes are on the crystal's structure and ground state.", "A real form can lie above another if it is made at high pressure or temperature. DFT can also misrank two forms, as r²SCAN puts rutile above anatase, and hcp Co above bcc.", "In our tests on thirteen oxides of pentavalent V, the gap in r²SCAN was from 13% narrower than the measured one to 30% wider, and more often wider."], "caution": "Some of these results are doubtful; see the notes after them.", "structure": {"origin_choice": 2, "cell": {"a": 3.535, "b": 11.563, "c": 4.222}, "sites": [["V", "4e", 0.25, 0.1018, 0.1119], ["O", "2a", 0.25, 0.25, 0.0065], ["O", "4e", 0.25, 0.1032, 0.4852], ["O", "4e", 0.25, 0.5687, 0.9962]], "relaxed_in": "r²SCAN+rVV10", "starting_structure": "a measured one from the Crystallography Open Database"}, "values": {"host_band_gap_eV": 3.26, "stable_charges": [1, 0], "further_charges_may_be_stable": true, "transition_levels": [{"charges": "+1/0", "above_valence_band_eV": 2.17, "below_conduction_band_eV": 1.1}]}, "ground_state": {"method": "r²SCAN+rVV10", "program": "our DFT code", "energy_above_hull_meV_per_atom": 13, "magnetic_order": "none"}, "notes_on_the_results": {"notes": ["VASP then ran HSE06 on two of the defect's structures and on the perfect cell, with the atoms held. Those are the states that were stable in r²SCAN or might become so, and the hybrid hasn't tested any other charge. The valence-band top is the perfect cell's highest level, moved by r²SCAN's step from its k-point to the true top, and the gap of 3.3 eV is HSE06's by our DFT code.", "As the Fermi level rises through the gap, the defect's charge goes from +1 to 0. (+1/0) lies 2.17 eV above the valence-band top and 1.10 eV below the conduction-band bottom. No negative state was found to be stable in the gap (but no starting structure put a second electron into the first one's distortion).", "Counting from the valence-band top, the study from r²SCAN+rVV10's energies, in the same gap, has (+1/0) at 2.76 eV. That study's energy at a charge of 0 isn't plain r²SCAN's, whose self-interaction tends to spread a carrier. The trapped electron's energy is taken from its orbital, as calculated in the same structure without that carrier.", "At a charge of +1, it has 1 V at 2.15 Å, where O had 1 V at 1.58 Å, and lies 0.3 Å off the site. At a charge of 0, with one unpaired electron and 80% of the atoms' spin on one V, it has 1 V at 2.16 Å, where O had 1 V at 1.58 Å, and lies 0.3 Å off the site.", "At a charge of 0, HSE06 leaves a force of 1.3 eV/Å, net of any in the perfect cell, on an atom, so that state might gain up to some tenths of an eV by relaxing. With self-interaction taken out, the study in r²SCAN traps an electron 0.51 eV from the conduction-band bottom, at a charge of 0. Methods can differ by half an eV or more on such a carrier, even on one structure.", "At a charge of −1 the extra electrons spread widely from each of the search's usual starting structures that settled in PBEsol, whose conduction band lies too low. So three distorted starting structures were relaxed again at a k-point where that band lies 0.09 eV higher. None gave a settled structure with those electrons localised in the gap. A DX centre isn't ruled out.", "The remaining notes are on the crystal's structure and ground state.", "The crystal's relaxation began in space group Pmn2_1 with 14 atoms in the primitive cell, and ended within 0.03 Å of the higher symmetry of space group Pmmn.", "The crystal lies 13 meV per atom above another structure of this formula, one from our own calculations in space group P4/n."]}, "run_times": {"this_property": ["Our DFT code, r²SCAN single point, 2 runs (14 atoms): 6 s (48 k-points) and 9 s (224 k-points) on 4 vCPUs (AMD EPYC).", "Our DFT code, r²SCAN single point with band energies (14 atoms, 48 k-points, bands at 97 k-points): 7 s on 16 vCPUs (AMD EPYC).", "Our DFT code, r²SCAN single point with band energies, 3 runs (14 atoms): from 8 s (48 k-points, bands at 31 k-points) to 9 s (120 k-points, bands at 4 k-points) on 4 vCPUs (AMD EPYC), summing to 25 s.", "Our DFT code, HSE06 single point with band energies (14 atoms, 64 k-points, bands at 3 k-points): 49 s on 16 vCPUs (AMD EPYC).", "Our DFT code, r²SCAN DFPT Γ-point phonons, permittivity and Born charges with their ground state (14 atoms, 100 k-points, further k-points of its own for the field's response): 31 s on 16 vCPUs (AMD EPYC).", "pydefect, finite-size charge corrections, 12 runs: 2 to 4 s each on 4 vCPUs, summing to 31 s.", "Its runs, timed or not, include those on the perfect crystal, and the semilocal search for the defect's structures."]}}